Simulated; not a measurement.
{"formula": "ScGa7N8", "space_group": "Cm", "property": "thermal expansion", "method": {"name": "the quasi-harmonic approximation to first order (Grüneisen's relation), by finite displacements in r²SCAN", "program": "The DFT code for the forces and stresses, with our own scripts for the phonons and their sums", "known_error": "In our test of r²SCAN on 31 insulators without moments, mostly simple and all bonded in three dimensions, the mean coefficient near 300 K was typically 9% from the measured one, and nine in ten were within 20%, while the seven whose axes were compared, all uniaxial, were typically 1 × 10⁻⁶/K off along an axis and 4 at worst, which a crystal that expands more may exceed."}, "notes": ["The phonons are frozen waves at 3 special wavevectors, in supercells of up to 64 atoms, with the crystal pulled and pushed by up to 0.8%.", "The modes and the stiffness are kept as at 0 K, so above 300 K a real crystal's coefficient usually rises further than these do.", "The full quasi-harmonic approximation, which lets the crystal soften as it swells and here, as a simplification, takes each frequency as a straight line in the strain, tends to overshoot in insulators.", "The listed modes are at the volume of 0 K, and their Grüneisen parameters are for pressure from all sides. A single mode's is less sure than a group's, above all at a low frequency.", "Left out are defects, melting and other changes of phase, and any anharmonicity beyond the modes' shift with strain.", "A mean coefficient is over the directions, and at one temperature unless a range is named. The bulk moduli are Reuss's bound. Those at 0 and 300 K are the static lattice's at those temperatures' volumes, so they have only the softening that comes from swelling. The modes are grouped by frequency, and their Grüneisen parameters are weighted by heat capacity. Those, the thermal pressures and any compliances are at the volume of 0 K with zero-point motion, and the mean coefficient is the thermal pressure over three times the modulus there.", "Wavevectors q are in the reciprocal axes of the conventional cell.", "The remaining notes are on the crystal's structure and ground state.", "The gap in r²SCAN is typically 20 to 30% too narrow, by our tests."], "caution": "Some of these results are doubtful; see the notes after them.", "values": {"mean_linear_expansion_at_300_K_1e-6_per_K": 3.9, "expansion_by_axis_at_300_K_1e-6_per_K": {"a": 3.4, "b": 3.9, "c": 3.8}, "principal_expansions_at_300_K_1e-6_per_K": [3.4, 3.9, 4.3], "mean_linear_expansion_by_temperature_1e-6_per_K": {"100 K": null, "200 K": 2.4, "300 K": 3.9, "400 K": 4.7, "500 K": 5.2, "700 K": 5.7, "1000 K": 6.0, "1300 K": 6.1}, "mean_linear_expansion_from_300_to_1000_K_1e-6_per_K": 5.4, "fully_quasi_harmonic_expansion_at_300_K_1e-6_per_K": 3.9, "mean_gruneisen_parameter_at_300_K": 0.85, "mean_frequency_by_half_of_the_modes_cm-1": {"lower": 210, "upper": 607}, "gruneisen_parameter_by_half_of_the_modes": {"lower": 0.5, "upper": 1.5}, "part_of_mean_expansion_by_half_of_the_modes_1e-6_per_K": {"lower": 1.5, "upper": 2.4}, "thermal_pressure_at_300_K_MPa_per_K": 2.1, "zero_point_swelling_percent_of_volume": 0.69, "volume_at_300_K_Å3_per_atom": 11.84, "density_at_300_K_g_per_cm3": 5.65, "static_bulk_modulus_GPa": 187, "bulk_modulus_at_0_K_GPa": 182, "bulk_modulus_at_300_K_GPa": 182, "heat_capacity_at_constant_pressure_at_300_K_J_per_K_mol_atoms": 17.9, "specific_heat_at_300_K_J_per_g_K": 0.444, "calculated_wavevectors": [{"at": "q = (0, 0, 1/4)", "percent_of_zone": 25.0, "modes_as_cm-1_and_gruneisen_parameter": [[58, 0.0], [58, -0.3], [109, 1.1], [128, -0.4], [149, -0.4], [154, -0.1], [156, 0.2], [161, 0.0], [162, 0.0], [164, 0.1], [176, 0.36], [189, 0.29], [193, 0.47], [194, 0.39], [200, 0.2], [207, 0.37], [249, 0.78], [274, 1.0], [303, 1.14], [311, 1.16], [317, 1.14], [330, 1.04], [337, 0.92], [349, 0.88], [505, 1.63], [526, 1.66], [535, 1.7], [539, 1.61], [549, 1.63], [551, 1.63], [559, 1.59], [562, 1.51], [573, 1.59], [573, 1.52], [586, 1.49], [589, 1.45], [597, 1.42], [601, 1.43], [606, 1.43], [626, 1.37], [644, 1.37], [657, 1.33], [658, 1.32], [668, 1.32], [673, 1.32], [681, 1.22], [703, 1.06], [734, 1.14]]}, {"at": "q = (1/2, 1/2, −1/4)", "percent_of_zone": 50.0, "modes_as_cm-1_and_gruneisen_parameter": [[108, -0.3], [119, 0.1], [133, -0.3], [138, 0.0], [153, 0.2], [157, 0.4], [168, 0.1], [170, 0.16], [187, 0.42], [192, 0.33], [194, 0.46], [198, 0.8], [206, 0.76], [212, 0.65], [218, 0.72], [225, 0.66], [248, 0.77], [264, 1.11], [274, 1.02], [287, 1.09], [295, 1.2], [302, 1.06], [316, 0.93], [327, 0.92], [518, 1.66], [537, 1.62], [540, 1.63], [547, 1.58], [554, 1.61], [559, 1.58], [563, 1.55], [568, 1.54], [575, 1.51], [580, 1.5], [591, 1.44], [595, 1.45], [605, 1.44], [606, 1.44], [618, 1.41], [626, 1.39], [644, 1.36], [650, 1.35], [660, 1.31], [666, 1.28], [673, 1.26], [695, 1.12], [700, 1.2], [723, 1.13]]}, {"at": "q = (1, 0, −1/4)", "percent_of_zone": 25.0, "modes_as_cm-1_and_gruneisen_parameter": [[117, -0.1], [125, 0.0], [136, 0.3], [141, 0.4], [158, 0.0], [160, 0.2], [165, 0.1], [167, 0.4], [171, 0.12], [172, 0.06], [177, 0.41], [182, 0.46], [210, 0.42], [213, 0.6], [227, 0.97], [231, 1.09], [235, 0.74], [253, 0.78], [282, 1.05], [285, 1.05], [297, 1.21], [314, 1.09], [324, 0.91], [337, 0.92], [524, 1.68], [539, 1.57], [543, 1.68], [547, 1.57], [551, 1.63], [555, 1.57], [561, 1.56], [564, 1.53], [566, 1.57], [578, 1.51], [587, 1.48], [587, 1.44], [600, 1.39], [601, 1.47], [612, 1.44], [625, 1.42], [645, 1.36], [646, 1.35], [666, 1.3], [672, 1.31], [677, 1.27], [691, 1.1], [700, 1.19], [714, 1.11]]}]}, "structure": {"cell": {"a": 10.434, "b": 6.445, "c": 7.64, "beta": 133}, "sites": [["Sc", "2a", 0, 0, 0], ["Ga", "2a", 0.0884, 0, 0.6671], ["Ga", "2a", 0.504, 0, 0.0043], ["Ga", "2a", 0.5812, 0, 0.6645], ["Ga", "4b", 0.2518, 0.2526, 0.5012], ["Ga", "4b", 0.338, 0.248, 0.1709], ["N", "2a", 0.1984, 0, 0.9997], ["N", "2a", 0.2771, 0, 0.6679], ["N", "2a", 0.6937, 0, 0.0023], ["N", "2a", 0.7623, 0, 0.6538], ["N", "4b", 0.027, 0.2599, 0.1763], ["N", "4b", 0.4406, 0.2518, 0.5021]], "relaxed_in": "r²SCAN", "starting_structure": "an ordered model of a disordered alloy, made by putting other elements into a structure from the Materials Project or the Crystallography Open Database and relaxing it with the learned potential PET-OMat"}, "ground_state": {"method": "r²SCAN", "program": "dft", "energy_above_hull_meV_per_atom": 71, "magnetic_order": "none"}, "notes_on_the_results": {"notes": ["As a check, a set that samples the zone more coarsely (2 special wavevectors, in supercells of up to 32 atoms) gives a mean coefficient of 3.8 × 10⁻⁶/K and a mean Grüneisen parameter of 0.84. In one direction the two sets' coefficients differ by up to 0.3 × 10⁻⁶/K. Both sets were chosen by the learned potentials PET-OMAD and PET-MAD, which give 4.4 and 4.0 × 10⁻⁶/K for the mean coefficient, on structures that the potentials relaxed and DFT didn't.", "At 100 K these wavevectors give a mean coefficient of 0.7 × 10⁻⁶/K, which may be far off and isn't counted as a result, since they stand poorly for the lowest modes.", "In the coarser set of wavevectors, the Grüneisen parameters of the groups of modes differ by up to 0.01, and their mean frequencies by up to 1%.", "Modes with a negative Grüneisen parameter cancel 2% of what the rest adds to the mean coefficient. In the coarser set that share is 3%.", "In so low a symmetry the expansion's principal directions needn't be the cell's axes. That of the lowest coefficient lies at 1° to a, 90° to b and 46° to c, and that of the highest at 89° to a, 90° to b and 44° to c. At the rate that holds at 300 K, β changes by −0.03° for each 1000 K.", "In DFT the crystal has no imaginary mode at the wavevectors that were calculated for these numbers, near the volume that zero-point motion gives it. It is stable throughout the zone in the learned potentials PET-OMAD, PET-MAD and PET-OMat, on structures that the potentials relaxed and DFT didn't.", "A separate calculation of its harmonic spectrum, by frozen waves, found no imaginary mode at its own wavevectors."]}, "run_times": {"this_property": ["The learned potential PET-OMAD, relaxation, and quasi-harmonic phonons in supercells (16-atom unit cell): 58 s on 16 vCPUs (Intel Xeon).", "The learned potential PET-MAD, relaxation, and quasi-harmonic phonons in supercells (16-atom unit cell): 80 s on 16 vCPUs (Intel Xeon).", "The learned potential PET-OMat, relaxation, and quasi-harmonic phonons in supercells (16-atom unit cell): 89 s on 16 vCPUs (AMD EPYC).", "r²SCAN single point, 84 runs (16 atoms, 5×5×5 k-mesh): 16 to 64 s each on 4 vCPUs, summing to 40 min.", "r²SCAN single point, 1440 runs: from 16 s (32 atoms, 60 k-points) to 1.7 min (64 atoms, 36 k-points) on 16 vCPUs (AMD EPYC), summing to 17 h.", "Together these used 269 vCPU-hours."]}}